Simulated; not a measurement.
{"formula": "Ba2CeBe2P4", "space_group": "C2/m", "property": "Bader charges", "method": {"name": "r²SCAN, with Bader's analysis of the density", "program": "our DFT code", "known_error": "In our tests on over 100 crystals, our DFT code's and VASP's mean charges of an element differed by 0.01 e in the median, and by about 0.3 e at most, in perchlorates, where our DFT code's match a calculation with all the electrons."}, "notes": ["Sites are numbered by element in the order of the structure's list, and are given only where an element's atoms differ by 0.05 e or more.", "A Bader charge is not an oxidation state: in a salt it's usually smaller, and in an alloy it also counts how the atoms share the space.", "Our own script averages the atoms' charges, and gives any maximum of the density on a bond between two like atoms of a non-metal or metalloid to those atoms.", "The remaining notes are on the crystal's structure and ground state.", "r²SCAN leaves the 4f electron of trivalent Ce at the Fermi level, which can make an insulator a metal. A partly filled 4f shell has several states in r²SCAN, and a calculation can end in one that is up to 0.1 eV per atom above the lowest."], "caution": "The crystal's structure or ground state is in some doubt; see the notes after the results.", "values": {"mean_charges_e": {"Ba": 1.34, "Ce": 1.7, "Be": 1.57, "P": -1.88}, "charges_of_unlike_sites_e": {"P1": -2.04, "P2": -1.72}, "mean_basin_volumes_Å3": {"Ba": 27.3, "Ce": 19.1, "Be": 2.8, "P": 32.1}}, "structure": {"cell": {"a": 14.923, "b": 4.001, "c": 7.459, "beta": 110.96}, "sites": [["Ba", "4i", 0.1367, 0, 0.5746], ["Ce", "2a", 0, 0, 0], ["Be", "4i", 0.3244, 0, 0.0224], ["P", "4i", 0.205, 0, 0.1506], ["P", "4i", 0.4734, 0, 0.238]], "relaxed_in": "r²SCAN", "starting_structure": "a calculated one from the Alexandria database"}, "ground_state": {"method": "r²SCAN", "program": "our DFT code", "energy_above_hull_meV_per_atom": 44, "magnetic_order": "none"}, "notes_on_the_results": {"notes": ["The remaining notes are on the crystal's structure and ground state.", "At its size, the gap in r²SCAN is typically 20 to 40% too narrow, by our tests, and can be under half the real one.", "Its Ce comes out tetravalent, with no moment, which is doubtful in a compound without N, O, F or Cl: in our tests Ce was trivalent in all 30 such compounds that had a gap and a measured structure, though most of their formulas ask for that. So the real crystal, if it exists, may have moments on Ce, and then a narrower gap or none, whatever the method's usual error."]}, "run_times": {"this_property": ["Our DFT code, r²SCAN single point with Bader charges (9 atoms, 200 k-points): 64 s on 4 vCPUs (Intel Xeon)."]}}